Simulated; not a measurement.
{"formula": "BaCaV2O7", "space_group": "Pnma", "property": "phonon spectrum", "method": {"name": "harmonic phonons by finite displacements in r²SCAN", "program": "The DFT code for the forces and phonopy 4.13 for the interpolation, with our own scripts for the force constants and sums", "known_error": "In our tests of r²SCAN on insulators without moments, the highest optical frequency at Γ, without any longitudinal shift, was typically 1.3% from the measured one (91 crystals) and the entropy at 298 K 1.2% (62), with nine in ten within about 6 and 4%, but one soft polar mode was 30% too low."}, "notes": ["The force constants are from frozen waves at 8 distinct wavevectors, on a superlattice that is at least 11 Å across.", "The LO–TO splitting is from Born charges and ε∞ found by perturbation theory with r²SCAN.", "The optical frequencies at Γ are without the shift of the longitudinal modes.", "The sums over the modes are given whether or not the crystal survives to each temperature, and leave out anharmonicity and thermal expansion.", "An instability between the calculated wavevectors could be missed, as could a weak one to a uniform strain.", "The Debye temperature is that of a Debye spectrum with the same mean frequency, and can lie far from the usual one, which rests on the sound waves.", "The dispersion's lines are in the reciprocal axes of the conventional cell, and run from Γ up to the wave that doubles the primitive cell. A point with * is interpolated, which is least sure for the lowest branches, and can make a real mode imaginary. At ζ = 0 the longitudinal modes have their shift for that direction. Only the lowest and the highest modes are listed, and … stands for the rest.", "Wavevectors q are in the reciprocal axes of the conventional cell.", "The remaining notes are on the crystal's structure and ground state.", "In our tests on thirteen oxides of pentavalent V, the gap in r²SCAN was from 13% narrower than the measured one to 30% wider, and more often wider."], "structure": {"cell": {"a": 15.481, "b": 5.786, "c": 7.418}, "sites": [["Ba", "4c", 0.2131, 0.25, 0.1376], ["Ca", "4c", 0.4463, 0.25, 0.3854], ["V", "4c", 0.1436, 0.25, 0.6615], ["V", "4c", 0.441, 0.25, 0.8051], ["O", "4c", 0.0369, 0.25, 0.559], ["O", "4c", 0.2237, 0.25, 0.5135], ["O", "4c", 0.3522, 0.25, 0.9261], ["O", "8d", 0.0587, 0.5197, 0.1596], ["O", "8d", 0.1545, 0.0164, 0.7969]], "relaxed_in": "r²SCAN", "starting_structure": "a calculated one from the Materials Project"}, "values": {"has_imaginary_modes": false, "highest_frequency_cm-1": 1001, "optical_frequencies_at_gamma_cm-1": [38, 39, 45, 46, 48, 54, 59, 66, 74, 77, 78, 94, 95, 96, 98, 103, 107, 107, 108, 112, 112, 118, 122, 122, 130, 130, 135, 137, 137, 140, 142, 145, 146, 148, 151, 158, 166, 166, 168, 175, 177, 179, 182, 182, 184, 190, 202, 203, 204, 216, 224, 230, 247, 249, 251, 251, 252, 253, 253, 254, 259, 264, 269, 271, 272, 275, 280, 281, 286, 306, 312, 346, 349, 356, 359, 364, 365, 365, 366, 374, 385, 386, 386, 390, 392, 394, 397, 399, 400, 402, 406, 413, 419, 425, 434, 436, 436, 598, 602, 617, 618, 711, 720, 730, 774, 774, 785, 799, 799, 836, 839, 840, 842, 849, 851, 854, 859, 880, 890, 897, 916, 926, 928, 933, 937, 962, 968, 986, 988], "highest_longitudinal_frequency_at_gamma_cm-1": 1001, "frequencies_at_zone_boundary_cm-1": {"q = (1/2, 0, 0)": [23, 23, 26, 26, 44, 44, 51, 51, 54, 54, 67, 67, 74, 74, 90, 90, 97, 97, 100, 100, 109, 109, 120, 120, 122, 122, 131, 131, 135, 135, 138, 138, 142, 142, 149, 149, 155, 155, 157, 157, 169, 169, 178, 178, 179, 179, 183, 183, 194, 194, 205, 205, 220, 220, 242, 242, 249, 249, 251, 251, 255, 255, 257, 257, 267, 267, 271, 271, 278, 278, 285, 285, 309, 309, 348, 348, 358, 358, 365, 365, 365, 365, 380, 380, 388, 388, 390, 390, 393, 393, 401, 401, 409, 409, 419, 419, 430, 430, 436, 436, 602, 602, 617, 617, 716, 716, 774, 774, 788, 788, 799, 799, 837, 837, 842, 842, 852, 852, 860, 860, 883, 883, 909, 909, 925, 925, 941, 941, 975, 975, 997, 997], "q = (0, 1/2, 0)": [23, 23, 38, 38, 58, 58, 60, 60, 62, 62, 72, 72, 79, 79, 87, 87, 95, 95, 101, 101, 114, 114, 118, 118, 126, 126, 131, 131, 145, 145, 150, 150, 156, 156, 158, 158, 180, 180, 180, 180, 183, 183, 183, 183, 194, 194, 195, 195, 204, 204, 205, 205, 219, 219, 219, 219, 228, 228, 234, 234, 242, 242, 242, 242, 273, 273, 280, 280, 290, 290, 295, 295, 335, 335, 340, 340, 362, 362, 362, 362, 370, 370, 370, 370, 389, 389, 389, 389, 394, 394, 397, 397, 409, 409, 412, 412, 415, 415, 415, 415, 604, 604, 610, 610, 711, 711, 719, 719, 824, 824, 829, 829, 846, 846, 852, 852, 866, 866, 872, 872, 892, 892, 910, 910, 927, 927, 939, 939, 962, 962, 966, 966], "q = (1/2, 1/2, 0)": [29, 29, 29, 29, 59, 59, 59, 59, 67, 67, 67, 67, 83, 83, 83, 83, 101, 101, 101, 101, 114, 114, 114, 114, 128, 128, 128, 128, 150, 150, 150, 150, 156, 156, 156, 156, 179, 179, 179, 179, 184, 184, 184, 184, 194, 194, 194, 194, 205, 205, 205, 205, 219, 219, 219, 219, 230, 230, 230, 230, 243, 243, 243, 243, 277, 277, 277, 277, 292, 292, 292, 292, 338, 338, 338, 338, 362, 362, 362, 362, 370, 370, 370, 370, 390, 390, 390, 390, 394, 394, 394, 394, 410, 410, 410, 410, 415, 415, 415, 415, 606, 606, 606, 606, 715, 715, 715, 715, 826, 826, 826, 826, 849, 849, 849, 849, 870, 870, 870, 870, 898, 898, 898, 898, 936, 936, 936, 936, 964, 964, 964, 964], "q = (0, 0, 1/2)": [38, 38, 43, 43, 50, 50, 55, 55, 67, 67, 74, 74, 81, 81, 84, 84, 90, 90, 103, 103, 106, 106, 106, 106, 112, 112, 119, 119, 134, 134, 136, 136, 144, 144, 146, 146, 155, 155, 156, 156, 175, 175, 176, 176, 180, 180, 194, 194, 203, 203, 217, 217, 225, 225, 234, 234, 246, 246, 255, 255, 257, 257, 259, 259, 268, 268, 270, 270, 273, 273, 284, 284, 319, 319, 339, 339, 356, 356, 371, 371, 373, 373, 380, 380, 386, 386, 390, 390, 394, 394, 401, 401, 410, 410, 415, 415, 429, 429, 435, 435, 600, 600, 617, 617, 718, 718, 740, 740, 776, 776, 799, 799, 837, 837, 839, 839, 854, 854, 866, 866, 899, 899, 918, 918, 927, 927, 942, 942, 965, 965, 991, 991], "q = (1/2, 0, 1/2)": [38, 38, 43, 43, 52, 52, 60, 60, 65, 65, 67, 67, 80, 80, 83, 83, 93, 93, 99, 99, 104, 104, 109, 109, 121, 121, 125, 125, 126, 126, 131, 131, 139, 139, 152, 152, 156, 156, 157, 157, 175, 175, 177, 177, 180, 180, 195, 195, 204, 204, 215, 215, 225, 225, 235, 235, 246, 246, 255, 255, 256, 256, 256, 256, 269, 269, 269, 269, 274, 274, 282, 282, 319, 319, 339, 339, 356, 356, 373, 373, 374, 374, 376, 376, 387, 387, 390, 390, 394, 394, 402, 402, 411, 411, 415, 415, 430, 430, 431, 431, 600, 600, 617, 617, 724, 724, 737, 737, 777, 777, 799, 799, 837, 837, 839, 839, 855, 855, 866, 866, 907, 907, 909, 909, 928, 928, 939, 939, 967, 967, 992, 992], "q = (0, 1/2, 1/2)": [46, 46, 57, 57, 63, 63, 67, 67, 71, 71, 77, 77, 81, 81, 87, 87, 89, 89, 98, 98, 103, 103, 104, 104, 121, 121, 134, 134, 146, 146, 149, 149, 152, 152, 158, 158, 174, 174, 177, 177, 179, 179, 184, 184, 195, 195, 204, 204, 210, 210, 211, 211, 222, 222, 225, 225, 227, 227, 234, 234, 241, 241, 245, 245, 273, 273, 274, 274, 297, 297, 298, 298, 340, 340, 341, 341, 364, 364, 367, 367, 368, 368, 370, 370, 378, 378, 385, 385, 394, 394, 396, 396, 408, 408, 408, 408, 420, 420, 426, 426, 603, 603, 608, 608, 710, 710, 719, 719, 822, 822, 824, 824, 836, 836, 839, 839, 868, 868, 880, 880, 888, 888, 910, 910, 924, 924, 940, 940, 963, 963, 975, 975], "q = (1/2, 1/2, 1/2)": [51, 51, 51, 51, 68, 68, 68, 68, 73, 73, 73, 73, 83, 83, 83, 83, 91, 91, 91, 91, 104, 104, 104, 104, 131, 131, 131, 131, 147, 147, 147, 147, 154, 154, 154, 154, 176, 176, 176, 176, 181, 181, 181, 181, 199, 199, 199, 199, 211, 211, 211, 211, 226, 226, 226, 226, 230, 230, 230, 230, 242, 242, 242, 242, 274, 274, 274, 274, 298, 298, 298, 298, 340, 340, 340, 340, 365, 365, 365, 365, 369, 369, 369, 369, 382, 382, 382, 382, 395, 395, 395, 395, 408, 408, 408, 408, 423, 423, 423, 423, 606, 606, 606, 606, 715, 715, 715, 715, 823, 823, 823, 823, 838, 838, 838, 838, 872, 872, 872, 872, 899, 899, 899, 899, 933, 933, 933, 933, 970, 970, 970, 970]}, "dispersion_cm-1": {"(ζ, 0, 0)": {"ζ = 0": [0, 0, 0, 38, 39, 45, 46, 48, 57, 59, 66, 74, 78, 79, 94, 95, 96, "…", 946, 968, 986, 988, 1001], "ζ = 1/4*": [12, 13, 26, 32, 39, 42, 45, 50, 58, 64, 65, 71, 72, 84, 85, "…", 945, 970, 981, 993, 1000], "ζ = 1/2": [23, 23, 26, 26, 44, 44, 51, 51, 54, 54, 67, 67, 74, 74, 90, 90, 97, 97, 100, 100, 109, 109, 120, 120, 121, 121, 131, 131, 135, 135, "…", 909, 909, 925, 925, 941, 941, 975, 975, 997, 997]}, "(0, ζ, 0)": {"ζ = 0": [0, 0, 0, 38, 39, 45, 46, 54, 59, 66, 74, 77, 79, 79, 94, 95, 96, "…", 937, 962, 968, 986, 988], "ζ = 1/4*": [27, 32, 41, 42, 43, 44, 57, 59, 60, 60, 70, 71, 80, 84, 86, 91, "…", 936, 961, 966, 975, 977], "ζ = 1/2": [23, 23, 38, 38, 58, 58, 60, 60, 62, 62, 72, 72, 79, 79, 87, 87, 95, 95, 101, 101, 114, 114, 118, 118, 126, 126, 131, 131, 145, 145, "…", 910, 910, 927, 927, 939, 939, 962, 962, 966, 966]}, "(0, 0, ζ)": {"ζ = 0": [0, 0, 0, 38, 39, 45, 46, 48, 54, 59, 66, 77, 78, 79, 94, 95, 98, "…", 950, 962, 968, 988, 999], "ζ = 1/4*": [24, 27, 39, 42, 44, 45, 48, 52, 54, 61, 70, 75, 75, 81, 89, 94, "…", 948, 963, 967, 989, 996], "ζ = 1/2": [38, 38, 43, 43, 50, 50, 55, 55, 67, 67, 74, 74, 81, 81, 84, 84, 90, 90, 103, 103, 105, 105, 106, 106, 112, 112, 119, 119, 134, 134, "…", 918, 918, 927, 927, 942, 942, 965, 965, 991, 991]}}, "density_of_states": {"bin_width_cm-1": 50, "percent_of_modes": [3, 11, 11, 11, 10, 8, 3, 12, 7, 0, 0, 0, 3, 0, 3, 1, 5, 5, 5, 3]}, "mean_frequency_cm-1": 371, "mean_frequency_by_element_cm-1": {"Ba": 85, "Ca": 217, "V": 413, "O": 421}, "debye_temperature_of_the_mean_frequency_K": 711, "widest_gap_cm-1": 154, "branch_groups": [{"branches": 100, "range_cm-1": [0, 444], "kinetic_energy_percent": {"O": 60, "V": 16, "Ba": 12, "Ca": 12}}, {"branches": 4, "range_cm-1": [598, 618], "kinetic_energy_percent": {"O": 63, "V": 37}}, {"branches": 24, "range_cm-1": [709, 950], "kinetic_energy_percent": {"O": 75, "V": 24}}, {"branches": 4, "range_cm-1": [960, 1001], "kinetic_energy_percent": {"O": 74, "V": 26}}], "zero_point_energy_meV_per_atom": 68.9, "vibrational_free_energy_meV_per_atom": {"50 K": 68, "100 K": 66, "200 K": 54, "298 K": 34, "600 K": -62, "1000 K": -244}, "vibrational_entropy_J_per_K_mol_atoms": {"50 K": 2.5, "100 K": 7.2, "200 K": 15.9, "298 K": 22.7, "600 K": 37.4, "1000 K": 49.4}, "isochoric_heat_capacity_J_per_K_mol_atoms": {"50 K": 4.4, "100 K": 9.5, "200 K": 15.5, "298 K": 18.7, "600 K": 22.7, "1000 K": 24.1}, "isochoric_specific_heat_at_298_K_J_per_g_K": 0.526, "mean_on_site_force_constant_N_per_m": {"Ba": 76, "Ca": 130, "V": 809, "O": 244}, "rms_displacement_along_one_axis_at_298_K_Å": {"Ba": 0.117, "Ca": 0.11, "V": 0.099, "O": 0.134}, "rms_displacement_along_one_axis_at_0_K_Å": {"Ba": 0.042, "Ca": 0.051, "V": 0.042, "O": 0.067}, "rms_displacement_by_axis_at_298_K_Å": {"Ba": {"a": 0.091, "b": 0.142, "c": 0.111}, "Ca": {"a": 0.109, "b": 0.087, "c": 0.13}, "V": {"a": 0.095, "b": 0.095, "c": 0.106}, "O": {"a": 0.124, "b": 0.135, "c": 0.142}}}, "ground_state": {"method": "r²SCAN", "program": "dft", "energy_above_hull_meV_per_atom": 0, "magnetic_order": "none"}, "notes_on_the_results": {"notes": ["The zone's boundary is listed only where a wave doubles the cell. The softest mode there has 47% of its kinetic energy on Ba, 25% on O and 20% on V, and moves the atoms mostly along b. Ba moves furthest."]}, "run_times": {"this_property": ["r²SCAN single point, 169 runs: from 27 s (44 atoms, 32 k-points) to 2.3 min (88 atoms, 16 k-points) on 16 vCPUs, summing to 3.4 h.", "r²SCAN DFPT permittivity and Born charges with their ground state (44 atoms, 18 k-points, further k-points of its own for the field's response): 49 s on 16 vCPUs (AMD EPYC).", "phonopy, phonon spectrum and thermal properties from given force constants (44 atoms): 12 s on 4 vCPUs (AMD EPYC).", "phonopy, phonon density of states from given force constants (44 atoms): 5 s on 4 vCPUs (AMD EPYC).", "phonopy, phonon dispersion from given force constants (44 atoms): 3 s on 4 vCPUs (AMD EPYC).", "Together these used 54 vCPU-hours."]}}